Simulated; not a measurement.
{"property": "hyperfine couplings of a paramagnetic defect, as ESR and ENDOR would see them", "host": "diamond", "formula": "C", "defect": "a vacancy of C", "symbol": "v_C", "charge": -2, "spin_S": "1", "method": "Every coupling is calculated by DFT, and not measured, in the plane-wave PAW program VASP 6.6.1 (a patched build), with the tensors as in Szász, Hornos, Marsman and Gali (Phys. Rev. B 88, 075202). Each is under its method's name: the screened hybrid HSE06; DD-PBE0, an unscreened hybrid with a share of 1/ε∞ = 0.173 of exact exchange (with ε∞ from r²SCAN in our DFT code); the meta-GGA r²SCAN; or the GGA PBEsol. With less exact exchange a trapped carrier tends to spread further. The cell has 216 sites, on r²SCAN's lattice from our DFT code, with the Γ point alone, a cutoff of 400 eV and the PAW files C. The starting structure and the spin came from an earlier search over sites, shapes and spins, in r²SCAN and HSE06 in our DFT code. HSE06 relaxed it at that spin, aiming at forces under 0.05 eV/Å. Each method was then made self-consistent at that one structure and spin, from HSE06's orbitals. The contact term includes VASP's perturbative term for the core's polarisation at C, which VASP finds with a GGA's potential in every method. The calculation is scalar-relativistic, with no spin–orbit coupling, and so has no g shift and no orbital term. It has no vibrations either. Nuclear spins, moments and abundances are from EasySpin's table, after Stone (IAEA INDC(NDS)-0658 and 0650).", "lab_check": "For nuclei other than transition-metal guests' own, the method passed its check against 73 measured couplings of 45 centres: HSE06's median error in a coupling's size was 7%, with 65 within 30%. DD-PBE0's was 7%, r²SCAN's 10% and PBEsol's 19%. HSE06's median error in 16 measured quadrupole couplings' sizes was 8%, and 58 of 71 centres had the point group of their source's model. Signs weren't checked, and many of the measured values were read from abstracts or from others' tables. Another 8 measured centres have no finished calculation.", "known_error": "In tests in HSE06 on a few centres, the largest coupling of the atom with the most spin changed by up to 7% in a cell twice as large (5 centres, in SiC, AlN, Si₃N₄ and HfO₂), by up to 3% with a higher cutoff and finer grids (9 centres), and by under 1% when relaxed further (10). In the first two of those tests, weaker couplings changed by up to 11% and 6%. All of those were at the Γ point. For five more centres in smaller cells of InGaZnO₄, In₂O₃ and ZnO, three of them at a mean-value point, the higher cutoff and finer grids changed none by over 4%. In narrower gaps the spin reaches further, and the errors are larger: for Se⁺ in Si, in PBEsol, 512 sites on a mesh changed the nearest Si's coupling by about 20%, and a weaker one by over a factor of two. Each PAW file was tested on a few small radicals or free ions, against all-electron X2C in PySCF in the same functional, with the coupling's operator by our own code. Each isotope below has VASP's error in a for the worst test with s-like spin, and for the worst with pure p or d spin, whose a comes from polarisation alone, where there was such a test. Those errors are percentages of the all-electron HSE06 value, and a positive one lies on the side away from zero. With p or d spin, much of r²SCAN's and PBEsol's difference from HSE06 in a is this error in the core's treatment, so b and the atoms' spins compare the functionals more fairly. The field gradients weren't tested in that way. Quadrupole couplings of B, Zn, Ga, Ge and In may be somewhat off. Searching 61 defects again, with three times the random moves, found a lower state at 7 of their 183 stable charges (4%).", "definitions": "Couplings are for H = S·A·I, with the state's whole spin S, and include the sign of the isotope's magnetic moment. The isotropic part a is the contact term. The axial part b is half of the dipolar principal value of largest size, so an axial tensor has a + 2b along its axis and a − b across it. At g = 2, 28.0 MHz splits a line by 1 mT. Vzz is the electric field gradient's principal value of largest size, and η is |Vxx − Vyy|/|Vzz|. In the methods other than HSE06, b and Vzz are from the principal values whose axes lie nearest to HSE06's. An atom's spin is the net spin, in electrons, of all the space that is nearer to it than to any other atom, so a vacancy's is shared among its neighbours. The parts by angular momentum are those within its PAW sphere, which misses much of a diffuse orbital and can take in some of a neighbour's. Places are in Å from the defect's middle. They and the axes are in the Cartesian frame of the primitive cell below. A small v is a vacancy.", "notes": ["In PBEsol a level is partly filled, or a filled one lies above an empty one, so there the state isn't a gapped ground state at this spin."], "structure_in_HSE06": {"in_words": "A 4-fold site of C is empty.", "atoms_as_element_x_y_z_spin": ["C -0.93 -0.96 -0.96 0.52", "C 0.96 -0.95 0.93 0.52", "C 0.96 0.93 -0.96 0.52", "C -0.97 0.96 0.97 0.01"]}, "spin_on_all_atoms_by_element": {"HSE06": {"C": 2.0}, "DD-PBE0": {"C": 2.0}, "r²SCAN": {"C": 2.0}, "PBEsol": {"C": 2.0}}, "isotopes": {"¹³C": {"I": "1/2", "γ/2π_MHz/T": 10.708, "natural_abundance_percent": 1.07, "tests_on_radicals": {"with s-like spin": {"all_electron_a_in_HSE06_MHz": 288, "VASP's_error_percent": {"HSE06": 1, "r²SCAN": 9, "PBEsol": 5}}, "with pure p spin": {"all_electron_a_in_HSE06_MHz": 83.2, "VASP's_error_percent": {"HSE06": 5, "r²SCAN": 40, "PBEsol": 19}}, "VASP's_error_in_b_in_HSE06_percent": 3}}}, "about_the_shells": "No symmetry was imposed on the runs. The approximate point group has those of the crystal's operations that keep the nearby atoms within 0.07 Å (0.2 Å in a flexible network, if its bonds match), and the main spins and their couplings within 15%, in HSE06 or on a mesh if one was run. Spins and tensors are averaged over it, since the supercell and its k-point often have less symmetry than the defect. Where they split like nuclei by more than that, the group found is too low. A shell is the nuclei of one element that lie about as far from the defect's middle and whose principal values match within about 5% of the largest, by symmetry or by chance. Its values are their mean, and its place, neighbours and axis are those of one of them. Only the defect's own atoms, those with the most spin and the most strongly coupled are given, and none that lies nearly as close to the defect's image in the next cell. The values are for one frozen structure, whose spin can be gathered on fewer atoms than ESR finds. A real centre that hops or tunnels between like distortions shows their average, and one on another of the host's sites may differ.", "approximate_point_group": "C3v", "shells": [{"nucleus": "¹³C", "count": 3, "role": "the one with the most spin in HSE06", "place_Å": "0.96 -0.95 0.93", "neighbours": "3 C at 1.49 to 1.50 Å", "spin_on_each_atom": {"HSE06": 0.524, "DD-PBE0": 0.516, "r²SCAN": 0.52, "PBEsol": 0.422}, "spin_in_its_sphere_in_HSE06": {"s": 0.047, "p": 0.308}, "isotropic_a_MHz": {"HSE06": 139, "DD-PBE0": 133, "r²SCAN": 149, "PBEsol": 98.8}, "core's_part_of_a_in_HSE06_MHz": -30.9, "axial_b_MHz": {"HSE06": 27.9, "DD-PBE0": 27.5, "r²SCAN": 28.6, "PBEsol": 22.0}, "principal_values_in_HSE06_MHz": [195, 111, 111], "axis_of_b_in_HSE06": "0.57 -0.57 0.60"}, {"nucleus": "¹³C", "count": 6, "place_Å": "2.67 -0.89 2.67", "from_the_nearest_atom_with_the_most_spin_Å": 2.45, "neighbours": "4 C at 1.54 to 1.55 Å", "spin_on_each_atom": {"HSE06": 0.029, "DD-PBE0": 0.029, "r²SCAN": 0.03, "PBEsol": 0.025}, "spin_in_its_sphere_in_HSE06": {"s": 0.004, "p": 0.018}, "isotropic_a_MHz": {"HSE06": 15.1, "DD-PBE0": 14.9, "r²SCAN": 16.3, "PBEsol": 12.5}, "core's_part_of_a_in_HSE06_MHz": -1.66, "axial_b_MHz": {"HSE06": 1.88, "DD-PBE0": 1.88, "r²SCAN": 1.96, "PBEsol": 1.6}, "principal_values_in_HSE06_MHz": [18.8, 13.2, 13.1], "axis_of_b_in_HSE06": "0.59 -0.53 0.61"}, {"nucleus": "¹³C", "count": 3, "place_Å": "-0.88 -2.68 -2.68", "from_the_nearest_atom_with_the_most_spin_Å": 2.44, "neighbours": "4 C at 1.53 to 1.55 Å", "spin_on_each_atom": {"HSE06": 0.027, "DD-PBE0": 0.027, "r²SCAN": 0.028, "PBEsol": 0.025}, "spin_in_its_sphere_in_HSE06": {"s": 0.004, "p": 0.017}, "isotropic_a_MHz": {"HSE06": 14.0, "DD-PBE0": 14.0, "r²SCAN": 15.2, "PBEsol": 12.3}, "core's_part_of_a_in_HSE06_MHz": -1.59, "axial_b_MHz": {"HSE06": 1.77, "DD-PBE0": 1.78, "r²SCAN": 1.86, "PBEsol": 1.58}, "principal_values_in_HSE06_MHz": [17.6, 12.3, 12.2], "axis_of_b_in_HSE06": "0.56 0.59 0.59"}, {"nucleus": "¹³C", "count": 3, "place_Å": "-0.01 -1.78 -1.78", "from_the_nearest_atom_with_the_most_spin_Å": 1.49, "neighbours": "4 C at 1.49 to 1.55 Å", "spin_on_each_atom": {"HSE06": -0.007, "DD-PBE0": -0.005, "r²SCAN": -0.009, "PBEsol": 0.003}, "spin_in_its_sphere_in_HSE06": {"s": -0.003, "p": -0.013}, "isotropic_a_MHz": {"HSE06": -10.2, "DD-PBE0": -9.32, "r²SCAN": -10.2, "PBEsol": -5.84}, "core's_part_of_a_in_HSE06_MHz": 1.28, "axial_b_MHz": {"HSE06": 0.66, "DD-PBE0": 0.68, "r²SCAN": 0.7, "PBEsol": 0.73}, "principal_values_in_HSE06_MHz": [-10.9, -10.8, -8.86], "axis_of_b_in_HSE06": "-0.16 0.70 0.70"}, {"nucleus": "¹³C", "count": 6, "place_Å": "-1.76 -1.77 -0.01", "from_the_nearest_atom_with_the_most_spin_Å": 1.5, "neighbours": "4 C at 1.50 to 1.56 Å", "spin_on_each_atom": {"HSE06": 0.002, "DD-PBE0": 0.003, "r²SCAN": -0.001, "PBEsol": 0.007}, "spin_in_its_sphere_in_HSE06": {"s": -0.002, "p": -0.009}, "isotropic_a_MHz": {"HSE06": -7.52, "DD-PBE0": -6.87, "r²SCAN": -7.54, "PBEsol": -4.87}, "core's_part_of_a_in_HSE06_MHz": 0.85, "axial_b_MHz": {"HSE06": 0.96, "DD-PBE0": 0.98, "r²SCAN": 0.99, "PBEsol": 0.88}, "principal_values_in_HSE06_MHz": [-8.67, -8.29, -5.59], "axis_of_b_in_HSE06": "0.66 0.58 -0.47"}], "zero_field_splitting": {"about": "It's for H = D(Sz² − S(S+1)/3) + E(Sx² − Sy²), and has only the electrons' magnetic dipole interaction, in one spin-polarised determinant. That leaves out spin–orbit coupling, which matters beside heavier atoms, or where two spins share one atom or a diatomic. It isn't corrected for spin contamination, which can change it by tens of per cent. A D or an E under about 150 MHz can be wholly the supercell's, and where E is near D/3, D's sign means little. Unless symmetry makes it zero, a small E beside a large D is rough, and is given only as a bound. It missed its check against 8 measured centres in diamond, SiC and h-BN: HSE06's median error in D's size was 42%, with 6 too large, and PBEsol's was 23%.", "D_MHz": {"HSE06": 3396, "DD-PBE0": 3299, "r²SCAN": 3218, "PBEsol": 1373}, "size_of_E_MHz": {"HSE06": 0, "DD-PBE0": 0, "r²SCAN": 0, "PBEsol": 0}, "axis_in_HSE06": "0.58 -0.58 -0.58"}, "agreement_between_methods": {"about": "Each is against HSE06. The overlap is 1 − Σ|s − s′|/Σ(|s| + |s′|) over all atoms, and is 1 where their spins are the same. The counts and the mean are over the shells above that have a principal value of 5 MHz or more in HSE06, and the mean is of the changes' sizes, in the principal value whose axis lies nearest to that of HSE06's largest.", "DD-PBE0": {"overlap_of_the_atoms'_spins": 0.99, "shells_with_the_same_sign_of_a": "5 of 5", "same_strongest_shell": true, "mean_change_in_the_largest_principal_value_percent": 4}, "r²SCAN": {"overlap_of_the_atoms'_spins": 0.98, "shells_with_the_same_sign_of_a": "5 of 5", "same_strongest_shell": true, "mean_change_in_the_largest_principal_value_percent": 4}, "PBEsol": {"overlap_of_the_atoms'_spins": 0.83, "shells_with_the_same_sign_of_a": "5 of 5", "same_strongest_shell": true, "mean_change_in_the_largest_principal_value_percent": 25}}, "host_crystal": {"space_group": "Fd-3m", "primitive_cell_Å": ["0.0000 1.7799 -1.7799", "-1.7799 -1.7799 0.0000", "0.0000 1.7799 1.7799"], "supercell_matrix": [[-3, 0, 3], [-3, 0, -3], [-3, -6, -3]], "nearest_image_Å": 10.7}, "run_times": ["a rough start in PBEsol or PBEsol+U, an HSE06 relaxation, and the couplings in HSE06 and then in the three other methods, in VASP (215 atoms): 1,738 s on 16 vCPUs (Intel Xeon)."]}